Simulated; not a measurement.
{"formula": "Pd(IO3)2", "space_group": "Pbca", "property": "electric field gradients and quadrupole couplings", "method": {"name": "r²SCAN+rVV10", "program": "dft", "known_error": "In our tests on 74 crystals, 83 quadrupole couplings of various elements lay typically 10% from the measured ones, and within 25% four times in five, though small ones can be far off."}, "notes": ["The gradients are for atoms at rest. Vzz is the tensor's principal value of largest size. A coupling is the size of eQVzz/h, for the isotope's tabulated quadrupole moment Q (Stone, IAEA, INDC(NDS)-0833, 2021). A site's number counts its element's sites in the structure's order.", "Spin–orbit coupling is left out, which can move the gradients at and beside I. In our tests it moved some heavy elements' by next to nothing, and Bi's in Bi₂Se₃ by over half.", "The remaining notes are on the crystal's structure and ground state.", "In our tests on compounds of Rh, Ir, Pd, Pt or Au with oxygen or a halogen, the gap in r²SCAN+rVV10 was typically 30 to 50% narrower than HSE06's, which may itself be too wide."], "values": {"sites": {"Pd": {"Vzz_1e21_V_per_m2": null}, "I": {"Vzz_1e21_V_per_m2": -57.1, "asymmetry": 0.13, "Vzz_axis": "at 57° to its shortest bond (to O)", "isotope": "127I", "quadrupole_coupling_size_MHz": 950, "highest_NQR_line_MHz": 284}, "O1": {"Vzz_1e21_V_per_m2": 13.9, "asymmetry": 0.56, "isotope": "17O", "quadrupole_coupling_size_MHz": 8.59, "highest_NQR_line_MHz": 2.44}, "O2": {"Vzz_1e21_V_per_m2": 15.9, "asymmetry": 0.41, "isotope": "17O", "quadrupole_coupling_size_MHz": 9.86, "highest_NQR_line_MHz": 2.87}, "O3": {"Vzz_1e21_V_per_m2": 14.6, "asymmetry": 0.14, "isotope": "17O", "quadrupole_coupling_size_MHz": 9.02, "highest_NQR_line_MHz": 2.7}}}, "structure": {"cell": {"a": 5.858, "b": 5.947, "c": 14.876}, "sites": [["Pd", "4a", 0, 0, 0], ["I", "8c", 0.0355, 0.076, 0.3482], ["O", "8c", 0.1178, 0.6764, 0.6054], ["O", "8c", 0.1849, -0.0138, 0.4495], ["O", "8c", 0.2429, 0.7216, 0.2853]], "relaxed_in": "r²SCAN+rVV10", "starting_structure": "a measured one from the Crystallography Open Database"}, "ground_state": {"method": "r²SCAN+rVV10", "program": "dft", "energy_above_hull_meV_per_atom": 7, "magnetic_order": "none"}, "notes_on_the_results": {"notes": ["In 10²¹ V/m², Vzz comes out as −22.8 (asymmetry 0.12) at Pd. That isn't given as a value, since it's what is left of large parts that cancel, on which our codes have disagreed.", "Among the atoms of I, Vzz lies along 4 different directions.", "By Löwdin's projections, I's p orbital along the axis of Vzz holds 1.17 electrons, and the two across it 0.83 each on average. These counts move charge from anions to cations, so they compare only between sites with like neighbours, and to about 0.03 electron. In our tests such counts followed large changes of a gradient, but not always those of about 10%."]}, "run_times": {"this_property": ["r²SCAN+rVV10 single point with electric field gradients (36 atoms, 80 k-points): 26 s on 16 vCPUs (AMD EPYC).", "r²SCAN+rVV10 single point (36 atoms, 80 k-points): 31 s on 16 vCPUs (AMD EPYC).", "Together these used 15 vCPU-minutes."]}}